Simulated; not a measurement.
{"reaction": "Si(nBu)(NMe2)3 → Si(NMe2)3 + nBu", "what": "Loss of nBu from butyltris(dimethylamino)silane as a radical, in the gas", "ligands": {"nBu": "butyl", "NMe2": "dimethylamido"}, "about": "Each species is calculated as one uncharged molecule in vacuum, in its lowest form found, whatever its form in a real solid, liquid or vapour. Molecules are chosen to fill series, and some have never been made.", "series": ["Loss of nBu from M(nBu)(NMe2)3 as a radical, in the gas", "Loss of X from Si(NMe2)3X as a radical, in the gas", "Loss of nBu from Si(nBu)Z3 as a radical, in the gas"], "method": {"program": "The DFT code, in Gaussian basis sets, with all electrons and scalar relativity (X2C).", "structures": "Shapes, conformers and spins were searched with the learned potential OrbMol-v2. The lowest few of each spin were then relaxed in PBE0-D3(BJ), which also gave the harmonic vibrations. That used x2c-TZVPPall on C and H, and the energies' basis on other atoms.", "energies": "Single points on those structures, each with a search for lower electronic states, in x2c-TZVPPall (quadruple zeta from K on) with added diffuse functions, and with no counterpoise correction. Open shells are unrestricted, and so is a singlet where that lowers it. Each species has the spin that is lowest in ωB97M-V, which is the main method. ωB97M(2) is a double hybrid.", "CCSD(T)": "On restricted Hartree–Fock orbitals, in x2c-TZVPPall, plus MP2's change on going to x2c-QZVPPall with added diffuse functions. Hf to Hg instead have cc-pwCVTZ-PP and cc-pwCVQZ-PP, with core potentials. The valence is correlated, with any shells just under it, and the rest is frozen. It isn't extrapolated to a complete basis.", "thermal_terms": "An ideal gas at 1 bar, of rigid rotors with PBE0-D3(BJ)'s unscaled harmonic vibrations. The entropy of modes under about 100 cm⁻¹ is damped by Grimme's formula. Only one conformer counts, so entropies and free energies of floppy molecules are rough. All the methods share these terms, and the spin–orbit shift.", "charges_and_bond_orders": "Intrinsic charges and spin populations come from the DFT code's own form of intrinsic atomic orbitals, and bond orders are Wiberg–Mayer indices in similar orbitals.", "spin_orbit_coupling": "Only degenerate radicals' first-order lowering is counted, from their PBE0 orbitals, or for a free atom from the DFT code's built-in PBE atom."}, "check_against_measurements": "On 36 measured main-group bond enthalpies (nearly all to H, halogens or alkyls, and none of them to Ga or In), ωB97M-V is off by a mean of 10 kJ/mol (3.1%), and passes the marks that were set beforehand. Its changes between like molecules are 18% off, and 40 of the 40 clear ones have the right sign. The other methods' mean errors are PBE0-D3(BJ) 4.7% on 39, r²SCAN-D4 5.4% on 39, ωB97M(2) 3.3%, CCSD(T) 3.3% on 38. Cases that the two ωB97M functionals were probably fitted to don't count for those.", "check_of_the_search": "Of 139 random reactions that were searched again, with 2.5 times the effort and other random starts, 0 of 263 species and 2 of 32 saddles came out over 4 kJ/mol lower. The largest fall in a barrier was 41 kJ/mol (13%). The reaction enthalpies moved by a mean of 0.1 kJ/mol (0.04%). That leaves out 1 whose repeat hadn't ended.", "products_less_reactants": {"enthalpy_at_298_K_kJ_per_mol": {"ωB97M-V": 382.7, "PBE0-D3(BJ)": 353.9, "r²SCAN-D4": 333.7, "ωB97M(2)": 379.7, "CCSD(T)": 373.8}, "agreement": "The 5 values agree on its sign. They span 49 kJ/mol, or 13% of ωB97M-V's.", "its_parts_kJ_per_mol": {"ωB97M-V electronic energy": 398.1, "spin–orbit shift": 0.0, "PBE0-D3(BJ) zero-point energy": -19.8, "heating to 298 K": 4.4}, "PBE0-D3(BJ)_entropy_at_298_K_J_per_mol_K": 222, "ωB97M-V_Gibbs_energy_at_1_bar_kJ_per_mol": {"298 K": 317, "500 K": 270, "700 K": 225}, "D3(BJ)_dispersion's_part_of_PBE0's_value_kJ_per_mol": 23.6}, "the_broken_bond_in_PBE0-D3(BJ)": {"ligand": "nBu", "distances_Å": {"Si–C": 1.875}, "bond_order": 0.82, "relaxed_force_constant_N_per_m": 278, "ligand's_intrinsic_charge_e": -0.3, "ligand's_Bader_charge_e": -0.71, "electronic_energy_to_part_the_unrelaxed_fragments_kJ_per_mol": 415, "their_relaxation_afterwards_kJ_per_mol": {"the rest": -8, "the ligand": -38}}, "ceilings_on_the_rate": {"method": "A rough ceiling, as no path was searched: the equilibrium constant, times the rate at which the two products would rejoin if every collision of hard spheres 5 Å across did so, and at most kT/h. A barrier to rejoining, a change of spin or the need to line up makes the real rate lower, perhaps by powers of ten. It's the forward rate alone, in the high-pressure limit, so a small molecule at a reactor's pressure can be far slower, and a surface far faster. The rates aren't checked against measurements, and an error of 10 kJ/mol changes one 8-fold at 300 °C. The methods share their entropies, whose error can be tenfold too, and isn't in the spread.", "200 °C": {"log10_of_the_rate_per_s": {"ωB97M-V": -20.8, "PBE0-D3(BJ)": -17.6, "r²SCAN-D4": -15.4, "ωB97M(2)": -20.4, "CCSD(T)": -19.8}, "spread_across_methods_in_powers_of_ten": 5.4, "in_ωB97M-V": {"set_by": "the products' parting", "ΔH_kJ_per_mol": 383, "log10_of_the_prefactor_of_exp(−ΔH/RT)_per_s": 21.5}}, "300 °C": {"log10_of_the_rate_per_s": {"ωB97M-V": -13.4, "PBE0-D3(BJ)": -10.8, "r²SCAN-D4": -8.9, "ωB97M(2)": -13.1, "CCSD(T)": -12.6}, "spread_across_methods_in_powers_of_ten": 4.5, "in_ωB97M-V": {"set_by": "the products' parting", "ΔH_kJ_per_mol": 382, "log10_of_the_prefactor_of_exp(−ΔH/RT)_per_s": 21.4}}, "400 °C": {"log10_of_the_rate_per_s": {"ωB97M-V": -8.2, "PBE0-D3(BJ)": -6.0, "r²SCAN-D4": -4.4, "ωB97M(2)": -8.0, "CCSD(T)": -7.5}, "spread_across_methods_in_powers_of_ten": 3.8, "in_ωB97M-V": {"set_by": "the products' parting", "ΔH_kJ_per_mol": 381, "log10_of_the_prefactor_of_exp(−ΔH/RT)_per_s": 21.4}}}, "species": [{"species": "Si(nBu)(NMe2)3", "name": "butyltris(dimethylamino)silane", "formula": "C10H27N3Si", "spin": "singlet", "starts_relaxed": {"by the learned potential": 48, "by DFT, until clearly higher": 2}, "in_PBE0-D3(BJ)": {"bonds_to_the_centre": [{"ligand": "nBu", "count": 1, "distances_Å": {"Si–C": 1.875}, "bond_order": 0.82, "relaxed_force_constant_N_per_m": 278, "ligand's_intrinsic_charge_e": -0.3}, {"ligand": "NMe2", "count": 3, "distances_Å": {"Si–N": 1.728}, "bond_order": 0.82, "relaxed_force_constant_N_per_m": 387, "ligand's_intrinsic_charge_e": -0.37}], "angles_degrees": {"C–Si–N": [108, 114], "N–Si–N": [105, 117]}, "centre's_charge_e": {"intrinsic": 1.41, "Bader": 3.07}, "dipole_moment_D": 0.32, "highest_filled_level_eV": -5.72, "orbital_gap_eV": 5.46, "zero_point_energy_kJ_per_mol": 976.4, "entropy_at_298_K_J_per_mol_K": 607, "strongest_harmonic_infrared_bands_[cm⁻¹,km/mol]": [[1021, 397], [1243, 192], [1326, 206], [2974, 572], [3010, 337]], "atoms_Å": "Si 0.000 0.000 0.000; C 0.228 3.502 4.065; C 0.094 3.374 2.559; C 0.090 1.930 2.084; C -0.033 1.786 0.570; H 0.228 4.546 4.385; H 1.158 3.048 4.416; H -0.595 2.997 4.577; H -0.828 3.862 2.225; H 0.913 3.909 2.066; H 1.010 1.440 2.422; H -0.726 1.393 2.580; H 0.814 2.288 0.089; H -0.926 2.314 0.217; C -1.563 -2.220 0.512; N -1.392 -0.795 0.646; C -2.634 -0.119 0.914; H -0.606 -2.704 0.313; H -2.251 -2.481 -0.305; H -1.972 -2.655 1.434; H -3.086 -0.489 1.844; H -2.482 0.953 1.027; H -3.374 -0.270 0.113; C -0.249 1.080 -2.565; N 0.184 0.001 -1.717; C 0.352 -1.235 -2.439; H -1.222 0.878 -3.037; H 0.473 1.253 -3.374; H -0.339 2.009 -2.002; H 0.705 -2.023 -1.772; H -0.585 -1.578 -2.903; H 1.091 -1.122 -3.243; C 1.368 -1.501 1.906; N 1.341 -0.905 0.595; C 2.650 -0.823 -0.001; H 1.725 -2.539 1.863; H 2.038 -0.957 2.587; H 0.371 -1.501 2.346; H 2.592 -0.349 -0.980; H 3.346 -0.240 0.620; H 3.090 -1.821 -0.129"}}, {"species": "Si(NMe2)3", "name": "tris(dimethylamido)silicon", "formula": "C6H18N3Si", "spin": "doublet", "⟨S²⟩_in_ωB97M-V": 0.752, "starts_relaxed": {"by the learned potential": 32, "by DFT, until clearly higher": 1}, "in_PBE0-D3(BJ)": {"bonds_to_the_centre": [{"ligand": "NMe2", "count": 3, "distances_Å": {"Si–N": 1.728}, "bond_order": 0.89, "relaxed_force_constant_N_per_m": 370, "ligand's_intrinsic_charge_e": -0.33}], "angles_degrees": {"N–Si–N": [108, 110]}, "centre's_charge_e": {"intrinsic": 1.02, "Bader": 2.32}, "centre's_intrinsic_spin_population": 0.68, "dipole_moment_D": 0.96, "highest_filled_level_eV": -4.45, "orbital_gap_eV": 3.3, "zero_point_energy_kJ_per_mol": 650.1, "entropy_at_298_K_J_per_mol_K": 510, "strongest_harmonic_infrared_bands_[cm⁻¹,km/mol]": [[1016, 439], [1243, 182], [1325, 171], [2982, 630], [3016, 274]], "atoms_Å": "Si 0.000 0.000 0.000; C -2.294 -1.256 -1.024; N -1.234 -1.208 -0.052; C -1.082 -2.426 0.703; H -3.261 -1.434 -0.537; H -2.355 -0.309 -1.560; H -2.146 -2.060 -1.758; H -0.238 -2.343 1.391; H -0.901 -3.293 0.054; H -1.980 -2.638 1.297; C 0.064 0.941 -2.590; N -0.280 1.191 -1.214; C -0.769 2.521 -0.964; H -0.813 1.019 -3.247; H 0.477 -0.064 -2.700; H 0.816 1.653 -2.955; H -0.973 2.652 0.098; H -1.700 2.715 -1.516; H -0.042 3.284 -1.272; C 1.098 1.516 2.009; N -0.021 0.727 1.562; C -1.047 0.552 2.556; H 1.855 1.578 1.225; H 1.572 1.080 2.899; H 0.791 2.539 2.265; H -0.662 0.051 3.454; H -1.862 -0.047 2.151; H -1.459 1.520 2.874"}}, {"species": "nBu", "name": "butyl radical", "formula": "C4H9", "smiles": "[CH2]CCC", "spin": "doublet", "⟨S²⟩_in_ωB97M-V": 0.753}], "run_times": ["search over shapes, conformers and spins, with the learned potential OrbMol-v2, 3 runs (13 to 41 atoms): 29 to 251 s each on 4 vCPUs (AMD EPYC).", "PBE0-D3(BJ) relaxations and vibrations, in the DFT code, 2 runs (28 to 41 atoms): 95 to 323 s each on 16 vCPUs (AMD EPYC).", "single points in four functionals, with PBE0's charges and bond orders, in the DFT code, 2 runs (28 to 41 atoms): 55 to 386 s each on 16 vCPUs (AMD EPYC, Intel Xeon).", "PBE0-D3(BJ) relaxations and vibrations, in the DFT code (13 atoms): 25 s on 4 vCPUs (AMD EPYC).", "single points in four functionals, with PBE0's charges and bond orders, in the DFT code (13 atoms): 35 s on 4 vCPUs (AMD EPYC).", "CCSD(T) in a triple-zeta basis, and MP2 in a quadruple-zeta one, in the DFT code, 2 runs (28 to 41 atoms): 60 to 95 s each on one H200.", "CCSD(T) in a triple-zeta basis, and MP2 in a quadruple-zeta one, in the DFT code (13 atoms): 103 s on 8 vCPUs (AMD EPYC).", "PBE0-D3(BJ) single points of the two unrelaxed fragments, in the DFT code (28 atoms): 9 s on 16 vCPUs (AMD EPYC)."]}